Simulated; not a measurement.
{"formula": "SrU2S5", "space_group": "P2_1/c", "property": "band gap", "method": {"name": "HSE06, without phonons or spin–orbit coupling", "program": "dft", "known_error": "We have no test on such magnets, and in our tests on four magnetic dioxides of actinides HSE06 missed the measured gap by 0.3 eV on average."}, "notes": ["HSE06 with spin–orbit coupling isn't set up here for magnets.", "Spin–orbit coupling, which is left out, splits a partly filled f shell, and may change this gap markedly.", "The remaining notes are on the crystal's structure and ground state.", "A partly filled 5f shell has several states in r²SCAN, and a calculation can end in one that is up to 0.1 eV per atom above the lowest, with another gap and another ranking of the magnetic orders.", "The ground state's moments on uranium are the spins alone, without the orbital moments that spin–orbit coupling brings. The real moments on uranium, and their order, may be quite different, or they may vanish.", "r²SCAN puts the filled 5f levels of uranium too high and the empty ones too low, so the real gap may be much wider than r²SCAN's.", "The ground state's band edges weren't searched for again with spin–orbit coupling, so its gap with that may be too wide. The ground state's two gaps alone don't show whether spin–orbit coupling has inverted the bands.", "r²SCAN can choose the wrong magnetic order, or give one to a crystal that really has none."], "values": {"band_gap_eV": 1.67, "gap_type": "direct", "valence_top_at": "Γ", "conduction_bottom_at": "Γ", "least_direct_gap_eV": 1.67, "band_gap_with_spin_orbit_eV": null}, "structure": {"cell": {"a": 8.287, "b": 7.511, "c": 11.816, "beta": 90.37}, "sites": [["Sr", "4e", 0.007, 0.0435, 0.3282], ["U", "4e", 0.2505, 0.5676, 0.4925], ["U", "4e", 0.4979, 0.5179, 0.1783], ["S", "4e", 0.0375, 0.1746, 0.0808], ["S", "4e", 0.2667, 0.692, 0.7154], ["S", "4e", 0.2749, 0.1641, 0.8117], ["S", "4e", 0.2836, 0.5448, 0.9984], ["S", "4e", 0.4594, 0.1584, 0.1004]], "relaxed_in": "r²SCAN", "starting_structure": "a calculated one from the Materials Project"}, "ground_state": {"method": "r²SCAN", "program": "dft", "energy_above_hull_meV_per_atom": 0, "band_gap_eV": 0.25, "band_gap_with_spin_orbit_eV": 0.16, "magnetic_order": "ferromagnetic"}, "notes_on_the_results": {"notes": ["Both edges belong to the majority spin."]}, "run_times": {"this_property": ["HSE06 single point with band energies, 2 runs (32 atoms, 12 k-points, bands at 7 k-points, spin-polarised): 25 to 31 min each on 32 vCPUs (AMD EPYC).", "PBEsol+U single point, 2 runs (32 atoms, 4 k-points, spin-polarised): 55 s to 11 min each on 4 vCPUs (AMD EPYC).", "PBEsol+U search for the lowest filling of the orbitals (32 atoms, 4 k-points, spin-polarised, light settings): 14 min on 4 vCPUs (AMD EPYC).", "Together these used 31 vCPU-hours."]}}